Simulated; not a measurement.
{"material": "GdB₆ on β-Ga₂O₃(100)", "family": "contacts to zinc oxide and gallium oxide", "design": {"semiconductor": "beta-Ga2O3", "face": "(100)", "contact": "GdB6"}, "name": "GdB₆ on β-Ga₂O₃(100)", "semiconductor": "beta-Ga2O3", "semiconductor_face": "(100)", "contact": "GdB6", "contact_structure": "relaxed from COD 1009053", "contact_space_group": "Pm-3m", "spin": "none, so any magnetic order is left out", "terminating_element": null, "segregated_element": null, "method": "Periodic cells of alternating semiconductor and contact, each with two interfaces and its own orientation of the contact, which takes the strain. The learned potential PET-MAD chose each cell's endings and arrangement. The DFT code then relaxed all but the semiconductor's middle in r²SCAN (PAW, 480 eV). That build's own runs of the bulk crystals set its energies and levels against tables of the crystals' lattices, energies of formation and HSE06 band edges. A barrier joins r²SCAN's Fermi level to the bulk's HSE06 band edges through the electrostatic potential in that middle. It and the interface energy are means of the cell's two interfaces. The interface energy is against the bulk semiconductor and the strained contact, whose strain energy is the learned potential's, at the chemical potentials given, which are in the middle of any range that is left free, and against the pure element for any added atoms. That with no reservoir has each cell at the potentials that favour it least, of those that the two crystals allow. A relaxation has settled once its forces are under 0.12 eV/Å and the next step promises under 0.03 eV, or once they are under 0.35 eV/Å and two steps have gained under 0.03 eV.", "check_against_measurements": {"summary": "This method failed its comparison with measurements on such contacts. Against published electron barriers of 28 contacts on ZnO and β-Ga₂O₃, it was 0.57 eV off (root mean square), and 0.28 eV too low on average. The difference between two contacts was 0.75 eV off, which is worse than the 0.25 eV of predicting none, as it makes barriers vary with the metal far more than measured ones do. Compounds and interface energies are unchecked. That comparison came before the search was made to favour stoichiometric faces, and a rerun of most of its cases was still worse than predicting none. The calculated gaps of ZnO and β-Ga₂O₃ are only 2.50 and 4.19 eV, against a measured 3.35 (as quoted in Allen's thesis, University of Canterbury, 2008) and 4.88 (as quoted by Mock et al., Physical Review B 96, 245205, 2017), so hole barriers are probably too low. So these values are this method's, and aren't known to be a real contact's.", "properties": {}}, "notes": ["the 4f electrons of Gd are held in the core, as for a trivalent atom", "every interface is clean and at 0 K; the search lets the outer 3 to 4 Å of each crystal mix, which for a reactive metal can take up most or all of the contact, as that may be only 11 Å thick", "the search is short and can miss the lowest arrangement, and the barriers have no image lowering or band bending", "the k-mesh is shifted to leave out the zone's centre, so states at a band's very edge aren't sampled; a negative barrier means that the Fermi level lies in the band, and its size is rough", "the learned potential was given Y in place of Gd", "in choosing the cells, any more or less O than a stoichiometric face has was priced at whichever end of the semiconductor's range of chemical potentials favours it least"], "caution": "Some of these results are doubtful; see the notes after them.", "electron_barrier_eV": 0.24, "hole_barrier_eV": 3.94, "hse06_band_gap_eV": 4.19, "interface_energy_J_per_m2": -2.45, "interface_energy_with_no_reservoir_J_per_m2": 1.47, "values_are": "means over the cells", "cells_without_a_result": 0, "barrier_standard_error_eV": 0.29, "barrier_standard_error_is": "from the difference between a cell's two interfaces", "chemical_potentials_against_the_elements_eV": {"Ga": -2.61, "O": -1.74, "Gd": -1.72, "B": -0.29}, "cells": [{"contact_face": "(100)", "contact_strains_percent": [4.9, 0.3], "area_angstrom2": 35.3, "formula": "B36Ga32Gd11O53", "electron_barrier_eV": 0.24, "hole_barrier_eV": 3.94, "interface_energy_J_per_m2": -2.45, "rough_electron_barriers_at_the_semiconductors_upper_and_lower_faces_from_the_field_in_its_middle_eV": [0.53, -0.05], "k_mesh": [6, 4, 1], "largest_force_eV_per_angstrom": 0.163, "relaxation_settled": true, "thickest_mixed_layer_angstrom": 2.2, "contact_atoms": 47, "contact_atoms_over_3.6_angstrom_from_the_semiconductors": 20, "structure_from_the_learned_potential": {"lattice_angstrom": [[0.0, 5.808, 0.0], [-6.077, 0.0, 0.0], [-0.942, -2.448, 41.779]], "species": ["B", "B", "B", "B", "B", "B", "B", "B", "B", "B", "B", "B", "Gd", "O", "Ga", "O", "Gd", "O", "O", "Gd", "Ga", "O", "O", "O", "O", "O", "Ga", "Ga", "Ga", "Ga", "O", "O", "O", "O", "Ga", "Ga", "Ga", "Ga", "O", "O", "O", "O", "O", "O", "O", "O", "Ga", "Ga", "Ga", "Ga", "O", "O", "O", "O", "Ga", "Ga", "Ga", "Ga", "O", "O", "O", "O", "O", "O", "O", "O", "Ga", "Ga", "Ga", "Ga", "O", "O", "O", "O", "Ga", "Ga", "Ga", "Ga", "O", "O", "O", "O", "O", "O", "O", "O", "Ga", "Ga", "Ga", "Ga", "O", "O", "O", "O", "Ga", "Ga", "Gd", "Gd", "O", "O", "O", "O", "Gd", "Gd", "B", "B", "B", "B", "B", "B", "B", "B", "B", "B", "B", "B", "Gd", "Gd", "B", "B", "B", "B", "B", "B", "B", "B", "B", "B", "B", "B", "Gd", "Gd"], "cartesian_positions_angstrom": [[-3.049, 1.275, -19.46], [-5.976, 4.035, -19.445], [-0.856, 4.994, -18.352], [-2.097, 0.324, -18.333], [-2.092, 2.104, -18.25], [-5.125, 4.997, -18.262], [-3.877, 0.327, -18.227], [-0.855, 3.24, -18.198], [-3.871, 2.108, -18.144], [-5.123, 3.251, -18.115], [-2.868, 1.157, -17.017], [-0.045, 4.25, -16.986], [-0.032, 1.104, -16.682], [-0.135, 4.66, -15.61], [-3.116, 1.322, -14.998], [-5.033, 1.793, -14.92], [-4.609, 3.945, -14.182], [-2.745, 2.851, -13.968], [-3.255, 5.652, -13.882], [-1.535, 4.5, -13.318], [-5.777, 1.094, -13.181], [-6.039, 2.97, -12.829], [-1.593, 4.313, -11.084], [-4.546, 1.562, -11.092], [-4.47, 4.176, -11.054], [-1.554, 1.684, -10.977], [-6.055, 2.932, -10.862], [-3.07, 2.847, -10.709], [-4.534, -0.029, -10.081], [-1.528, 0.08, -10.014], [-6.056, 0.021, -9.057], [-3.05, 0.058, -9.013], [-6.072, 2.919, -8.948], [-3.047, 2.911, -8.855], [-1.497, 2.934, -7.841], [-4.583, 2.934, -7.825], [-6.074, 5.76, -7.045], [-3.041, 5.751, -7.041], [-1.511, 4.555, -7.024], [-4.565, 4.552, -7.003], [-1.506, 1.34, -6.919], [-4.569, 1.34, -6.904], [-3.035, 0.153, -5.079], [-0.002, 0.154, -5.071], [-3.038, 2.77, -4.931], [0.0, 2.77, -4.931], [-1.519, 1.561, -4.864], [-4.557, 1.561, -4.864], [-3.038, 4.38, -4.054], [0.0, 4.38, -4.054], [-1.519, 4.423, -3.02], [-4.557, 4.423, -3.02], [-1.519, 1.426, -2.931], [-4.557, 1.426, -2.931], [0.0, 1.469, -1.897], [-3.038, 1.469, -1.897], [-1.519, 4.288, -1.087], [-4.557, 4.288, -1.087], [0.0, 3.079, -1.02], [-3.038, 3.079, -1.02], [0.0, 5.69, -0.913], [-3.038, 5.69, -0.913], [-1.519, 4.504, 0.913], [-4.557, 4.504, 0.913], [-1.519, 1.308, 1.02], [-4.557, 1.308, 1.02], [0.0, 0.099, 1.087], [-3.038, 0.099, 1.087], [-1.519, 2.918, 1.897], [-4.557, 2.918, 1.897], [0.0, 2.961, 2.931], [-3.038, 2.961, 2.931], [0.0, 5.772, 3.02], [-3.038, 5.772, 3.02], [-4.557, 0.006, 4.054], [-1.519, 0.006, 4.054], [0.0, 2.826, 4.864], [-3.038, 2.826, 4.864], [-4.557, 1.616, 4.931], [-1.519, 1.616, 4.931], [-4.545, 4.24, 5.105], [-1.52, 4.238, 5.086], [-0.015, 3.04, 6.853], [-3.004, 3.007, 6.899], [-3.02, 5.563, 7.082], [-0.023, 5.564, 7.109], [-4.552, 4.374, 7.126], [-1.544, 4.348, 7.12], [-5.992, 1.456, 7.709], [-2.921, 1.407, 7.799], [-4.481, 1.568, 8.802], [-1.393, 1.392, 8.847], [-4.742, 4.232, 9.039], [-1.578, 4.085, 9.346], [-0.131, 5.201, 9.821], [-3.986, 1.067, 10.592], [-3.49, 4.192, 10.806], [-0.821, 2.188, 10.84], [-4.826, 2.498, 11.634], [-1.802, 3.649, 12.101], [-4.573, 5.053, 12.869], [-0.798, 1.058, 12.877], [-4.497, 1.489, 13.671], [-0.916, 4.669, 13.698], [-4.271, 4.666, 14.191], [-1.049, 1.478, 14.206], [-3.291, 3.626, 15.248], [-2.041, 2.487, 15.276], [-5.078, 3.653, 15.402], [-0.245, 2.522, 15.386], [-3.256, 5.397, 15.42], [-2.01, 0.72, 15.457], [-5.044, 5.43, 15.609], [-0.206, 0.758, 15.602], [-4.056, 4.417, 16.619], [-1.175, 1.735, 16.633], [-0.75, 4.52, 17.649], [-3.763, 1.65, 17.603], [-1.055, 1.713, 18.264], [-3.968, 4.44, 18.249], [-1.87, 2.516, 19.583], [-4.892, 5.428, 19.405], [-1.863, 0.728, 19.484], [-4.906, 3.637, 19.502], [-0.078, 2.512, 19.485], [-3.105, 5.403, 19.452], [-0.069, 0.753, 19.397], [-3.11, 3.643, 19.554], [-0.903, 1.562, 20.705], [-4.033, 4.598, 20.693], [-0.608, 4.602, 21.502], [-3.714, 1.653, 21.693]]}, "structure_relaxed_in_r2scan": {"lattice_angstrom": [[0.0, 5.808, 0.0], [-6.077, 0.0, 0.0], [-0.811, -2.201, 41.93]], "species": ["B", "B", "B", "B", "B", "B", "B", "B", "B", "B", "B", "B", "Gd", "O", "Ga", "O", "Gd", "O", "O", "Gd", "Ga", "O", "O", "O", "O", "O", "Ga", "Ga", "Ga", "Ga", "O", "O", "O", "O", "Ga", "Ga", "Ga", "Ga", "O", "O", "O", "O", "O", "O", "O", "O", "Ga", "Ga", "Ga", "Ga", "O", "O", "O", "O", "Ga", "Ga", "Ga", "Ga", "O", "O", "O", "O", "O", "O", "O", "O", "Ga", "Ga", "Ga", "Ga", "O", "O", "O", "O", "Ga", "Ga", "Ga", "Ga", "O", "O", "O", "O", "O", "O", "O", "O", "Ga", "Ga", "Ga", "Ga", "O", "O", "O", "O", "Ga", "Ga", "Gd", "Gd", "O", "O", "O", "O", "Gd", "Gd", "B", "B", "B", "B", "B", "B", "B", "B", "B", "B", "B", "B", "Gd", "Gd", "B", "B", "B", "B", "B", "B", "B", "B", "B", "B", "B", "B", "Gd", "Gd"], "cartesian_positions_angstrom": [[-3.336, 1.121, -19.507], [-6.247, 3.924, -19.472], [-1.151, 4.848, -18.393], [-2.398, 0.183, -18.384], [-2.39, 1.981, -18.314], [-5.414, 4.866, -18.266], [-4.16, 0.206, -18.25], [-1.142, 3.124, -18.257], [-4.149, 1.976, -18.18], [-5.41, 3.135, -18.122], [-3.14, 1.033, -17.083], [-0.371, 4.112, -17.016], [-0.303, 1.006, -16.838], [-0.515, 4.514, -15.626], [-3.281, 1.174, -15.069], [-5.212, 1.64, -15.012], [-4.735, 3.838, -14.505], [-2.844, 2.719, -14.088], [-3.444, 5.531, -13.921], [-1.664, 4.403, -13.427], [-6.016, 1.098, -13.344], [-6.004, 2.973, -12.86], [-1.602, 4.295, -11.076], [-4.518, 1.606, -10.968], [-4.478, 4.178, -10.94], [-1.542, 1.704, -10.932], [-6.022, 2.924, -10.89], [-3.059, 2.869, -10.661], [-4.539, -0.005, -10.048], [-1.524, 0.069, -10.039], [-6.074, 0.038, -9.022], [-3.028, 0.053, -8.984], [-6.077, 2.917, -8.917], [-3.029, 2.916, -8.797], [-1.482, 2.937, -7.82], [-4.585, 2.936, -7.829], [-6.075, 5.754, -7.048], [-3.035, 5.742, -7.043], [-1.508, 4.544, -6.956], [-4.564, 4.547, -6.967], [-1.503, 1.337, -6.88], [-4.569, 1.338, -6.883], [-3.039, 0.16, -5.054], [0.002, 0.162, -5.043], [-3.038, 2.77, -4.931], [0.0, 2.77, -4.931], [-1.519, 1.561, -4.864], [-4.557, 1.561, -4.864], [-3.038, 4.38, -4.054], [0.0, 4.38, -4.054], [-1.519, 4.423, -3.02], [-4.557, 4.423, -3.02], [-1.519, 1.426, -2.931], [-4.557, 1.426, -2.931], [0.0, 1.469, -1.897], [-3.038, 1.469, -1.897], [-1.519, 4.288, -1.087], [-4.557, 4.288, -1.087], [0.0, 3.079, -1.02], [-3.038, 3.079, -1.02], [0.0, 5.69, -0.913], [-3.038, 5.69, -0.913], [-1.519, 4.504, 0.913], [-4.557, 4.504, 0.913], [-1.519, 1.308, 1.02], [-4.557, 1.308, 1.02], [0.0, 0.099, 1.087], [-3.038, 0.099, 1.087], [-1.519, 2.918, 1.897], [-4.557, 2.918, 1.897], [0.0, 2.961, 2.931], [-3.038, 2.961, 2.931], [0.0, 5.772, 3.02], [-3.038, 5.772, 3.02], [-4.557, 0.006, 4.054], [-1.519, 0.006, 4.054], [0.0, 2.826, 4.864], [-3.038, 2.826, 4.864], [-4.557, 1.616, 4.931], [-1.519, 1.616, 4.931], [-4.538, 4.222, 5.04], [-1.525, 4.217, 5.027], [-0.002, 3.038, 6.824], [-3.014, 3.004, 6.869], [-3.023, 5.584, 6.995], [-0.015, 5.586, 6.938], [-4.556, 4.396, 7.108], [-1.544, 4.357, 7.166], [-5.953, 1.433, 7.662], [-2.912, 1.406, 7.794], [-4.477, 1.546, 8.784], [-1.348, 1.351, 8.777], [-4.786, 4.327, 8.989], [-1.598, 4.132, 9.168], [-0.205, 5.218, 9.833], [-3.851, 1.296, 10.619], [-3.553, 4.302, 10.834], [-0.854, 2.225, 10.832], [-4.841, 2.597, 11.647], [-1.78, 3.781, 12.051], [-4.564, 5.11, 12.903], [-0.809, 1.16, 12.912], [-4.445, 1.599, 13.738], [-0.882, 4.737, 13.728], [-4.241, 4.742, 14.218], [-1.054, 1.588, 14.225], [-3.265, 3.734, 15.307], [-2.021, 2.584, 15.323], [-5.05, 3.752, 15.447], [-0.224, 2.606, 15.427], [-3.243, 5.499, 15.453], [-2.004, 0.826, 15.484], [-5.031, 5.515, 15.619], [-0.206, 0.846, 15.618], [-4.065, 4.55, 16.666], [-1.179, 1.795, 16.675], [-1.121, 4.645, 17.808], [-4.106, 1.716, 17.797], [-1.126, 1.789, 18.306], [-4.067, 4.585, 18.295], [-1.986, 2.618, 19.612], [-5.024, 5.524, 19.498], [-1.987, 0.853, 19.568], [-5.021, 3.748, 19.547], [-0.176, 2.624, 19.543], [-3.22, 5.528, 19.546], [-0.179, 0.848, 19.502], [-3.22, 3.745, 19.601], [-1.024, 1.699, 20.812], [-4.163, 4.677, 20.79], [-1.073, 4.642, 21.274], [-4.138, 1.73, 21.328]]}}], "notes_on_the_results": {"notes": ["in cell 1 one or more of the contact's atoms have at least four O neighbours, as in their oxide, which the mixed layer's thickness can miss; the barrier is that of this reacted interface", "in cell 1 the two interfaces together hold much more O than the semiconductor's formula gives, as the search could add and remove atoms; a real contact with less O to draw on could have another barrier", "at electron barriers under 0.31 eV the Fermi level is inside r²SCAN's own conduction band, whose electrons may hold the barrier up", "in its cell the two crystals have mixed, so the interface isn't abrupt: the barrier there is that of the mixed layer found, and not of the contact's own crystal and face, and the interface energy includes the heat of that reaction, as far as this thin cell and short search let it go", "the search could add or remove atoms at the chemical potentials given, as if from a reservoir, and the interface energy includes what that gained; had the two crystals been their only source, with pure elements left over, the same cells would give 1.47 J/m², or less if those elements reacted in turn", "the valence edge is the highest level on the k-mesh, without spin–orbit coupling, so the gap and the hole barrier may be a little over this method's converged values", "the bulk lattices, and any relaxation that isn't's, with its printed forces, are from older builds, which hold a lanthanide's 4f shell in the core by other PAW files: pslibrary's, with an added f projector"]}, "run_times": ["structure search with the learned potential PET-MAD, 2 runs (132 to 261 atoms): 522 to 1,108 s each on 16 vCPUs (AMD EPYC, Intel Xeon).", "r²SCAN relaxation (132 atoms): 739 s on 16 vCPUs (AMD EPYC).", "r²SCAN single point of a contact's cell (132 atoms): 152 s on 16 vCPUs (Intel Xeon).", "r²SCAN single point of the bulk semiconductor in the DFT code (10 atoms): 6 s on 16 vCPUs (AMD EPYC).", "r²SCAN single points of the bulk references in the DFT code, 6 runs (2 to 12 atoms): 4 to 11 s each on 8 vCPUs (AMD EPYC, Intel Xeon)."]}